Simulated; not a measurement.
{"formula": "V5W(PO4)6", "space_group": "P1", "property": "Bader charges", "method": {"name": "r²SCAN+U (U = 1 eV on V and 3 eV on W), with Bader's analysis of the density", "program": "our DFT code", "known_error": "In our tests on over 100 crystals, our DFT code's and VASP's mean charges of an element differed by 0.01 e in the median, and by about 0.3 e at most, in perchlorates, where our DFT code's match a calculation with all the electrons."}, "notes": ["Sites are numbered by element in the order of the structure's list, and are given only where an element's atoms differ by 0.05 e or more.", "A Bader charge is not an oxidation state: in a salt it's usually smaller, and in an alloy it also counts how the atoms share the space.", "Our own script averages the atoms' charges, and gives any maximum of the density on a bond between two like atoms of a non-metal or metalloid to those atoms.", "The values leave out spin–orbit coupling.", "The remaining notes are on the crystal's structure and ground state.", "The gap in r²SCAN+U may be too narrow, but a U on Mo or W can also open a gap in a crystal that is really a metal.", "The magnetic orders were compared without spin–orbit coupling, which is strong on W, and can change which is lowest.", "r²SCAN+U can choose the wrong magnetic order, or give one to a crystal that really has none.", "With a U, an order of the d orbitals can distort a crystal far more than it really does."], "caution": "The crystal's structure or ground state is in some doubt; see the notes after the results.", "structure": {"cell": {"a": 8.468, "b": 8.515, "c": 8.528, "alpha": 60.6, "beta": 60.99, "gamma": 60.96}, "sites": [["V", "1a", 0, 0, 0], ["V", "1a", 0.1418, 0.1378, 0.1407], ["V", "1a", 0.4996, 0.4989, 0.5005], ["V", "1a", 0.642, 0.6394, 0.6393], ["V", "1a", 0.8561, 0.8594, 0.8592], ["W", "1a", 0.3556, 0.3561, 0.3567], ["P", "1a", 0.0359, 0.7519, 0.4583], ["P", "1a", 0.2461, 0.5427, 0.9528], ["P", "1a", 0.4569, 0.0347, 0.7528], ["P", "1a", 0.5433, 0.953, 0.2478], ["P", "1a", 0.7533, 0.4577, 0.0356], ["P", "1a", 0.9516, 0.2452, 0.5432], ["O", "1a", 0.0006, 0.1787, 0.3879], ["O", "1a", 0.0078, 0.8039, 0.6162], ["O", "1a", 0.0569, 0.9088, 0.2609], ["O", "1a", 0.0891, 0.7371, 0.9464], ["O", "1a", 0.1122, 0.3174, 0.5007], ["O", "1a", 0.1803, 0.3852, 0.0006], ["O", "1a", 0.2378, 0.5872, 0.4343], ["O", "1a", 0.26, 0.0574, 0.9071], ["O", "1a", 0.3187, 0.4987, 0.1127], ["O", "1a", 0.3871, 0.9992, 0.1797], ["O", "1a", 0.4081, 0.5561, 0.7609], ["O", "1a", 0.4371, 0.2369, 0.5866], ["O", "1a", 0.497, 0.8853, 0.6817], ["O", "1a", 0.4979, 0.1127, 0.3195], ["O", "1a", 0.5552, 0.76, 0.41], ["O", "1a", 0.588, 0.4353, 0.2365], ["O", "1a", 0.614, 0.0071, 0.8105], ["O", "1a", 0.6828, 0.4962, 0.8845], ["O", "1a", 0.7377, 0.9468, 0.0925], ["O", "1a", 0.7587, 0.4055, 0.5577], ["O", "1a", 0.8078, 0.6157, 0.0086], ["O", "1a", 0.8859, 0.6797, 0.4943], ["O", "1a", 0.9096, 0.2611, 0.0572], ["O", "1a", 0.9454, 0.088, 0.739]], "relaxed_in": "r²SCAN+U (U = 1 eV on V and 3 eV on W)", "starting_structure": "a calculated one from the Alexandria database"}, "values": {"mean_charges_e": {"V": 1.9, "W": 2.97, "P": 3.9, "O": -1.49}, "charges_of_unlike_sites_e": {"V1": 1.62, "V2": 2.08, "V3": 1.63, "V4": 2.07, "V5": 2.07, "O1": -1.52, "O2": -1.52, "O3": -1.51, "O4": -1.52, "O5": -1.41, "O6": -1.51, "O7": -1.46, "O8": -1.52, "O9": -1.41, "O10": -1.5, "O11": -1.52, "O12": -1.46, "O13": -1.52, "O14": -1.42, "O15": -1.51, "O16": -1.46, "O17": -1.5, "O18": -1.51, "O19": -1.52, "O20": -1.52, "O21": -1.5, "O22": -1.5, "O23": -1.51, "O24": -1.51}, "mean_basin_volumes_Å3": {"V": 9.5, "W": 9.8, "P": 2.8, "O": 15.2}}, "ground_state": {"method": "r²SCAN+U", "program": "our DFT code", "energy_above_hull_meV_per_atom": 33, "magnetic_order": "ferrimagnetic", "kind_of_order_is_decided_in_this_method": false}, "notes_on_the_results": {"notes": ["The remaining notes are on the crystal's structure and ground state.", "The crystal's structure is within 0.1 Å of space group R3.", "The crystal's relaxation began in space group R3 with 36 atoms in the primitive cell, and didn't keep that symmetry.", "The lowest calculated mixture of competing phases rests on the fitted energy of W, with which that metal's compounds are usually off by 0.1 eV for each of its atoms, and seldom by over 0.3. Alloys and other metal-rich compounds of W are left out in r²SCAN+U, and one of them might lower the mixture.", "The magnetic order is undecided, since the lowest states are too close to rank with confidence."]}, "run_times": {"this_property": ["Our DFT code, r²SCAN+U single point with Bader charges (36 atoms, 144 k-points, spin-polarised): 3.2 min on 16 vCPUs (AMD EPYC)."]}}